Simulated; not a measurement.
{"formula": "Y3AuC", "space_group": "Pnma", "property": "optical response and colour of a metal", "method": {"name": "r²SCAN", "program": "dft", "known_error": "In our tests on 21 metals, its reflectance near 633 nm missed the measured one by 4 percentage points in the median, but by 19 to 28 in copper, TiN and AuAl₂, and in an earlier test by 38 in VN."}, "notes": ["The spectrum is that of independent particles, without local fields or spin–orbit coupling. The free electrons' damping isn't calculated, but taken as 0.1 eV. The transitions between bands are smeared by 0.1 eV, and their lifetimes, which would smooth peaks and dips, are left out.", "A reflectance is a flat surface's at normal incidence, and the colour is that of its mirror reflection in daylight. They and ε are means over polarisations. The film is free-standing and has that mean ε, and the sunlight is AM1.5G. The sphere is far smaller than the wavelength, and a value for a range is a mean over photon energy.", "r²SCAN puts the filled d bands of Au too high, so any transitions from them begin too low, in a true metal by some tenths of an eV.", "The lowest plasmon is taken as the first energy at which ε₁ rises through zero with an ε₂ under 2, or under 5 if that zero is sharp. The strongest peak of energy loss can lie far higher. Over 8 eV ε₁ often grazes zero, so the plasmon can be many eV wide, and another zero could have counted. Its energy hasn't been tested against measurement."], "values": {"unscreened_plasma_energy_of_free_electrons_eV": 1.75, "least_unscreened_plasma_energy_over_polarisations_eV": 1.4, "polarisation_of_plasmon_and_onset": "along b", "lowest_plasmon_eV": 13.29, "interband_onset_eV": null, "reflectance_percent": {"450 nm": 41, "550 nm": 45, "633 nm": 46, "650 nm": 46}, "permittivity_at_633_nm": {"ε1": 2.5, "ε2": 14}, "interband_ε2": {"0.5 eV": 49, "0.75 eV": 25, "1 eV": 16, "1.25 eV": 13, "1.5 eV": 14, "2 eV": 14, "3 eV": 8.4, "5 eV": 6.8}, "colour_CIELAB": {"L*": 73, "a*": -2, "b*": 5, "C*": 5}, "sunlight_absorbed_by_an_opaque_piece_percent": 54, "daylight_through_a_10_nm_film_percent": 34, "width_of_hyperbolic_range_eV": 0.0, "absorption_of_a_small_sphere_in_water_um2_per_um3": {"400 to 700 nm": 21, "700 to 1350 nm": 7.4}, "mean_interband_ε2_from_800_to_2500_nm": 20}, "structure": {"cell": {"a": 6.989, "b": 9.579, "c": 6.747}, "sites": [["Y", "4c", 0.0184, 0.25, 0.0904], ["Y", "8d", 0.2109, 0.0463, 0.7066], ["Au", "4c", 0.4465, 0.25, 0.9805], ["C", "4a", 0, 0, 0]], "relaxed_in": "r²SCAN", "starting_structure": "a guess, made by putting other elements into another crystal's structure, and relaxing or resizing it with learned potentials"}, "ground_state": {"method": "r²SCAN", "program": "dft", "energy_above_hull_meV_per_atom": 0, "magnetic_order": "none"}, "notes_on_the_results": {"notes": ["The free electrons' plasma energy is 1.75 eV (1.7 along a, 2.1 along b and 1.4 along c). The plasmon is given for light polarised along b, where the crystal conducts best. That polarisation's ε₁ first rises through zero at 1.14 eV, but with an ε₂ of 16 that is too damped to count as a plasmon. The lowest zero that is sharp, or has little loss, is the plasmon at 13.29 eV.", "Up to 8 eV, the mean ε₂ of the transitions between bands has local peaks of 17 at 1.7 eV and 7.4 at 4.8 eV. For light polarised along b, the ε₂ of the transitions between bands is already over 1 at 0.3 eV, the lowest energy that is looked at, so no onset is given. A clear window, in which it stays under 1 just above the plasmon, is looked for only where the plasmon lies under 5 eV.", "At 633 nm, by axis, ε is 6.3 + 12i along a, −2.7 + 16i along b and 3.7 + 13i along c. Depending on the polarisation, it reflects 40% along a, 54% along b and 43% along c, a contrast of 14 points.", "The absorption of a small sphere of it in water has no strong, clear peak between 0.5 and 5 eV, but rises to 57 μm² per μm³ by 5 eV. The sphere's plasmon needs ε₁ near −3.5 and a small ε₂.", "From 1.85 eV to 2.72 eV, ε₁ is negative for one polarisation and positive for another, and that is the widest of several such stretches. But to count as hyperbolic it has to be larger in size than ε₂ in both, and no such range is 0.05 eV wide. Within that stretch it comes nearest at 2.04 eV, where ε is 6.4 + 13i along a, −2.9 + 14i along b and 3.7 + 14i along c."]}, "run_times": {"this_property": ["r²SCAN single point with independent-particle optics (20 atoms, 150 k-points, 75-point k-mesh for the optics, 301 bands, k·p interpolation between the k-points): 60 s on 16 vCPUs (AMD EPYC)."]}}